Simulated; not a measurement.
{"formula": "Rb2Tl3NpO6", "space_group": "C2/m", "property": "effective masses", "method": {"name": "r²SCAN without spin–orbit coupling or phonons, as the bare bands' conductivity masses, averaged over each edge's carriers at 300 K", "program": "The DFT code and BoltzTraP2 26.3.1"}, "notes": ["A carrier's mass is the harmonic mean over directions.", "The distance to the next band is the least at one k-point, among the states within 0.1 eV of the edge.", "A density-of-states mass gives the effective density of states at 300 K, and can lie under the conductivity mass where a band isn't parabolic.", "Values are capped at 50 mₑ. A heavier mass is only rough, and the interpolation's noise can make it far too light.", "In reality an actinide's 5f bands are much changed by spin–orbit coupling and by correlation, which are left out, so the figures for any edge that is made of them are only a rough guide.", "Coordinates of k are in the reciprocal axes of the conventional cell.", "The remaining notes are on the crystal's structure and ground state.", "Where empty 5f levels set the gap, that in r²SCAN can be far narrower than a hybrid functional's, and we haven't tested it against measurement.", "With spin–orbit coupling a gap in r²SCAN is usually too narrow, so it needn't be nearer the real one than the gap without."], "caution": "Some of these results are doubtful; see the notes after them.", "structure": {"cell": {"a": 6.763, "b": 12.078, "c": 6.382, "beta": 108.83}, "sites": [["Rb", "4g", 0, 0.172, 0], ["Tl", "2c", 0, 0, 0.5], ["Tl", "4h", 0, 0.3515, 0.5], ["Np", "2b", 0, 0.5, 0], ["O", "4i", 0.3284, 0, 0.2379], ["O", "8j", 0.185, 0.3858, 0.1765]], "relaxed_in": "r²SCAN", "starting_structure": "a calculated one from the Alexandria database"}, "values": {"electron_mass_mₑ": "over 50", "electron_masses_by_direction_mₑ": {"at 11° from [101]": "over 50", "at 8° from [10−1]": "over 50", "along b": "over 50"}, "electron_density_of_states_mass_mₑ": 38, "effective_density_of_conduction_states_at_300_K_per_cm3": 5.8e+21, "conduction_bottom_at": "zone-boundary point k = (0, 1, 0)", "distance_to_the_next_conduction_band_eV": 0.66, "hole_mass_mₑ": 1.2, "hole_masses_by_direction_mₑ": {"along b": 0.78, "at 6° from the normal to the ab plane": 1.4, "at 6° from a": 2.1}, "hole_density_of_states_mass_mₑ": 1.3, "effective_density_of_valence_states_at_300_K_per_cm3": 3.6e+19, "valence_top_at": "Γ", "distance_to_the_next_valence_band_eV": 0.52}, "ground_state": {"method": "r²SCAN", "program": "dft", "energy_above_hull_meV_per_atom": 67, "magnetic_order": "none"}, "notes_on_the_results": {"notes": ["The conduction band comes within 0.02 eV of its bottom at Γ too.", "Electrons, whose edge lies at the zone-boundary point k = (0, 1, 0): 250 mₑ at 11° from [101], 350 at 8° from [10−1] and 1500 along b, with a harmonic mean of 400. Their band comes within 0.02 eV of that edge at Γ, where the gap counts as direct. Their density-of-states mass, with all bands and valleys, is 37.5 mₑ. At the edge's own wavevector, the next band lies 0.86 eV higher. Among the states within 0.1 eV of the edge, that vertical distance falls to about 0.66 eV.", "The gap of these bands, 0.94 eV, is well under HSE06's with spin–orbit coupling, 2.04, so their edges may be other states than the real ones, or have other shapes."], "on_the_method": {"known_error": "We have no test on bands as narrow as its electrons', whose masses depend strongly on the functional, and whose real carriers often hop as small polarons."}}, "run_times": {"this_property": ["r²SCAN single point with band energies, 5 runs (12 atoms, 96 k-points): from 9 s (bands at 76 k-points) to 21 s (bands at 115 k-points) on 16 vCPUs, summing to 69 s.", "r²SCAN single point with band energies (12 atoms, 96 k-points, bands at 1 k-point): 37 s on 4 vCPUs (Intel Xeon).", "BoltzTraP2, band interpolation and Boltzmann transport (12 atoms, 2 bands, 382 irreducible k-points): 5 s on 4 vCPUs (AMD EPYC).", "Together these used 21 vCPU-minutes."]}}